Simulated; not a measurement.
{"formula": "ZrV2Se4", "space_group": "Cm", "property": "phonon spectrum", "method": {"name": "harmonic phonons by finite displacements in r²SCAN", "program": "The DFT code for the forces and phonopy 4.13 for the interpolation, with our own scripts for the force constants and sums", "known_error": "In our tests of r²SCAN on magnetic insulators, mostly with a U, the highest optical frequency at Γ, without any longitudinal shift, was typically 1% from the measured one and at worst 35% (17 crystals), and the entropy, which lacks the spins' part, up to 22% too low (4)."}, "notes": ["The force constants are from frozen waves at 8 distinct wavevectors, on a superlattice that is at least 7 Å across.", "Its magnetic state has less symmetry than its space group, as has any distortion that comes with it, which can split modes, and where it makes two kinds of one named point, the softer is listed.", "The LO–TO splitting is from Born charges and ε∞ found by perturbation theory with PBEsol+U, on the crystal as relaxed in PBEsol+U, with a U of 2.4 eV on V, so the longitudinal modes and the highest frequency are less sure than the rest.", "The optical frequencies at Γ are without the shift of the longitudinal modes.", "On a superlattice under 10 Å across the displacements may be off by 5% or more, since it has few of the long waves on which they rest.", "The sums over the modes are given whether or not the crystal survives to each temperature, and leave out anharmonicity, thermal expansion and the spins' part.", "An instability between the calculated wavevectors could be missed, as could a weak one to a uniform strain.", "The Debye temperature is that of a Debye spectrum with the same mean frequency, and can lie far from the usual one, which rests on the sound waves.", "The dispersion's lines are in the reciprocal axes of the conventional cell, and run from Γ up to the wave that doubles the primitive cell. A point with * is interpolated, which is least sure for the lowest branches, and can make a real mode imaginary. At ζ = 0 the longitudinal modes have their shift for that direction. On a superlattice under 10 Å across, a low mode with * can be off by half or more, as one was in our test of HfVGe. The moments make some equivalent directions unlike. Each line is only one of those, and its indices don't say which.", "Wavevectors q are in the reciprocal axes of the conventional cell.", "The remaining notes are on the crystal's structure and ground state.", "r²SCAN can choose the wrong magnetic order, or give one to a crystal that really has none."], "caution": "The crystal's structure or ground state is in some doubt; see the notes after the results.", "values": {"has_imaginary_modes": false, "highest_frequency_cm-1": 286, "optical_frequencies_at_gamma_cm-1": [91, 101, 123, 126, 131, 159, 166, 172, 176, 190, 196, 212, 218, 225, 230, 241, 252, 272], "highest_longitudinal_frequency_at_gamma_cm-1": 281, "frequencies_at_zone_boundary_cm-1": {"q = (1, 0, 1/2)": [48, 49, 87, 91, 97, 112, 122, 123, 154, 160, 171, 174, 191, 203, 218, 223, 227, 234, 243, 256, 265], "q = (1, 0, 0)": [60, 69, 87, 89, 92, 108, 112, 134, 151, 156, 168, 170, 184, 207, 214, 222, 227, 231, 243, 249, 286], "q = (0, 0, 1/2)": [63, 68, 78, 81, 102, 108, 115, 135, 161, 162, 169, 171, 188, 201, 213, 217, 222, 228, 247, 256, 273], "q = (1/2, 1/2, 1/2)": [84, 88, 102, 105, 114, 130, 131, 143, 159, 164, 168, 189, 194, 198, 207, 211, 219, 225, 237, 251, 257], "q = (1/2, 1/2, 0)": [86, 94, 98, 112, 123, 124, 137, 146, 152, 168, 169, 188, 195, 201, 206, 210, 222, 227, 232, 240, 255]}, "dispersion_cm-1": {"(ζ, 0, 0)": {"ζ = 0": [0, 0, 0, 91, 102, 124, 126, 132, 159, 166, 173, 176, 190, 198, 212, 220, 227, 232, 242, 252, 281], "ζ = 1/4*": [19, 21, 30, 92, 102, 122, 125, 130, 158, 165, 171, 175, 190, 200, 213, 219, 226, 231, 243, 251, 282], "ζ = 1/2*": [38, 41, 58, 92, 101, 118, 119, 130, 157, 161, 169, 173, 187, 205, 216, 217, 226, 230, 244, 250, 284], "ζ = 3/4*": [53, 58, 80, 91, 96, 110, 114, 132, 155, 156, 168, 171, 184, 207, 214, 221, 227, 230, 244, 249, 286], "ζ = 1": [60, 69, 87, 89, 92, 108, 112, 134, 151, 156, 168, 170, 184, 207, 214, 222, 227, 231, 243, 249, 286]}, "(0, ζ, 0)": {"ζ = 0": [0, 0, 0, 96, 101, 123, 127, 131, 160, 166, 172, 189, 195, 196, 214, 218, 227, 240, 244, 252, 272], "ζ = 1/4*": [54, 67, 88, 102, 120, 124, 137, 146, 151, 154, 165, 177, 189, 208, 215, 219, 224, 228, 240, 252, 259], "ζ = 1/2*": [90, 92, 97, 106, 122, 127, 140, 146, 151, 168, 172, 184, 196, 200, 204, 215, 220, 225, 234, 241, 254], "ζ = 3/4*": [75, 81, 85, 105, 110, 120, 125, 141, 148, 164, 170, 185, 202, 206, 209, 217, 220, 227, 235, 243, 266], "ζ = 1": [60, 69, 87, 89, 92, 108, 112, 134, 151, 156, 168, 170, 184, 207, 214, 222, 227, 231, 243, 249, 286]}, "(0, 0, ζ)": {"ζ = 0": [0, 0, 0, 91, 103, 123, 126, 132, 159, 166, 173, 176, 190, 200, 212, 218, 226, 231, 241, 260, 277], "ζ = 1/8*": [20, 21, 34, 92, 103, 115, 123, 139, 159, 161, 174, 177, 190, 203, 212, 217, 224, 229, 244, 259, 277], "ζ = 1/4*": [39, 40, 64, 91, 98, 109, 120, 142, 158, 160, 173, 176, 188, 206, 212, 214, 223, 227, 247, 257, 275], "ζ = 3/8*": [55, 57, 81, 87, 94, 108, 116, 138, 160, 162, 171, 173, 188, 203, 212, 216, 223, 227, 248, 256, 274], "ζ = 1/2": [63, 68, 78, 81, 102, 108, 115, 135, 161, 162, 169, 171, 188, 201, 213, 217, 222, 228, 247, 256, 273]}}, "density_of_states": {"bin_width_cm-1": 20, "percent_of_modes": [0, 1, 2, 4, 10, 10, 8, 10, 9, 9, 14, 12, 9, 2, 0]}, "mean_frequency_cm-1": 168, "mean_frequency_by_element_cm-1": {"Zr": 163, "V": 189, "Se": 158}, "debye_temperature_of_the_mean_frequency_K": 322, "widest_gap_cm-1": 0, "zero_point_energy_meV_per_atom": 31.2, "vibrational_free_energy_meV_per_atom": {"50 K": 31, "100 K": 27, "200 K": 9, "298 K": -20, "600 K": -152, "1000 K": -387}, "vibrational_entropy_J_per_K_mol_atoms": {"50 K": 2.8, "100 K": 10.5, "200 K": 23.8, "298 K": 32.9, "600 K": 49.8, "1000 K": 62.4}, "isochoric_heat_capacity_J_per_K_mol_atoms": {"50 K": 6.5, "100 K": 15.7, "200 K": 21.9, "298 K": 23.5, "600 K": 24.6, "1000 K": 24.8}, "isochoric_specific_heat_at_298_K_J_per_g_K": 0.323, "mean_on_site_force_constant_N_per_m": {"Zr": 167, "V": 116, "Se": 131}, "rms_displacement_along_one_axis_at_298_K_Å": {"Zr": 0.081, "V": 0.086, "Se": 0.082}, "rms_displacement_along_one_axis_at_0_K_Å": {"Zr": 0.038, "V": 0.045, "Se": 0.04}, "rms_displacement_by_axis_at_298_K_Å": {"Zr": {"a": 0.081, "b": 0.076, "c": 0.086}, "V": {"a": 0.084, "b": 0.09, "c": 0.085}, "Se": {"a": 0.083, "b": 0.081, "c": 0.08}}}, "structure": {"cell": {"a": 13.728, "b": 3.717, "c": 6.501, "beta": 116.84}, "sites": [["Zr", "2a", 0, 0, 0], ["V", "2a", 0.2559, 0, 0.2853], ["V", "2a", 0.5111, 0, 0.5727], ["Se", "2a", 0.1404, 0, 0.8331], ["Se", "2a", 0.3673, 0, 0.7286], ["Se", "2a", 0.626, 0, 0.3228], ["Se", "2a", 0.888, 0, 0.2654]], "relaxed_in": "r²SCAN", "starting_structure": "a calculated one, made by putting other elements into a structure from the Materials Project or the Crystallography Open Database and relaxing it with the learned potential PET-OMat"}, "ground_state": {"method": "r²SCAN", "program": "dft", "energy_above_hull_meV_per_atom": 0, "magnetic_order": "antiferromagnetic"}, "notes_on_the_results": {"notes": ["The zone's boundary is listed only where a wave doubles the cell. The softest mode there has 59% of its kinetic energy on Se, 21% on Zr and 20% on V.", "The spectrum has no gap wider than 6 cm⁻¹.", "The forces are those of its calculated antiferromagnetic order at 0 K.", "The remaining notes are on the crystal's structure and ground state.", "In its magnetic order, a distortion shifts atoms by up to 0.02 Å, which is averaged out in the structure that is given.", "Without a U, the gap in r²SCAN of a compound with moments on an open d shell can be several times too narrow."]}, "run_times": {"this_property": ["r²SCAN single point, 190 runs (spin-polarised): from 25 s (14 atoms, 216 k-points) to 2.3 min (28 atoms, 108 k-points) on 16 vCPUs, summing to 4.0 h.", "PBEsol+U single point, 4 runs (14 atoms, spin-polarised): from 15 s (3×3×3 k-mesh, light settings) to 34 s (48 k-points) on 4 vCPUs (AMD EPYC), summing to 97 s.", "PBEsol+U single point, 2 runs (14 atoms, spin-polarised): 33 s (150 k-points) and 46 s (192 k-points) on 16 vCPUs (AMD EPYC).", "PBEsol+U search for the lowest filling of the orbitals, 2 runs (14 atoms, 8 k-points, spin-polarised, light settings): 8 to 11 s each on 4 vCPUs (AMD EPYC).", "PBEsol+U relaxation (14 atoms, 64 k-points, spin-polarised, 6 steps): 28 s on 16 vCPUs (AMD EPYC).", "PBEsol+U single point with band energies, 3 runs (14 atoms, 150 k-points, spin-polarised): from 26 s (bands at 15 k-points) to 90 s (bands at 259 k-points) on 16 vCPUs (AMD EPYC), summing to 2.4 min.", "PBEsol+U DFPT permittivity and Born charges with their ground state (14 atoms, 150 k-points, 252-point k-mesh for the density and further k-points of its own for the field's response, spin-polarised): 6.1 min on 32 vCPUs (AMD EPYC).", "phonopy, phonon spectrum and thermal properties from given force constants (7 atoms): 3 s on 4 vCPUs (AMD EPYC).", "phonopy, phonon density of states from given force constants (7 atoms): 2 s on 4 vCPUs (AMD EPYC).", "phonopy, phonon dispersion from given force constants (7 atoms): 2 s on 4 vCPUs (AMD EPYC).", "Together these used 68 vCPU-hours."]}}